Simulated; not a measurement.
{"material": "amorphous SiO₂/largely crystalline HfO₂ with an oxide layer of 75% La and 25% Ac", "family": "dipole layers between amorphous silica and largely crystalline hafnia", "design": {"dopant": "Ac", "codopant": "La", "share": 75}, "added_cations_1e14_per_cm2": {"Ac": 1.81, "La": 5.44}, "method": "Learned potentials made this structure. NEP89 quenched the two films, and PET-MAD relaxed them, and then, with every mass set to 25 u, melted the middle of the stack at 5000 K, held it at 3200 K for 4.5 ps, cooled it to 1400 K in 9 ps and then to 100 K, and relaxed it. r²SCAN at 500 eV (PAW, Γ point, dipole correction) then relaxed it for up to 12 steps, towards 0.12 eV/Å. Atoms tagged 0 stayed where the potentials put them, and those tagged 2 moved as one body. The undoped stacks' and crystalline oxides' values were calculated beforehand in the DFT code, with the same PAW files. A threshold shift is the vacuum step of a blank, which is the same stack with a layer of HfO₂, less this stack's.", "check_against_measurements": "This method missed its check: for six elements, differences between mean shifts were 0.32 V off, where 0.25 was allowed and predicting no change gives 0.44. That supports a large change's direction, and not its size. The other quantities are unchecked. No measured shift was compared for Ac.", "limits": "There is no silicon channel, gate metal or fixed charge, and the layer was put at the interface by hand. The potentials have no explicit long-range electrostatics. PET-MAD's energies favour large dipoles more than r²SCAN's do, so it probably exaggerates differences between layers. The slab's free faces can set its gap. The melt's height is fixed by an assumed volume for each oxide, which the added thickness mostly repeats.", "note": "This is one small glass. Its step scatters from glass to glass by 0.6 to 1.2 V, depending on the layer, so only the mean of many is a prediction. A state's shares are as the DFT code divides it among the atoms, and another division would give other shares.", "zero_of_the_shifts": "The blank only adds HfO₂ to HfO₂, which should shift nothing, yet its vacuum step lies 0.26 ± 0.05 V from that of the stack with no layer, for an unknown cause. So the zero of these shifts is unsure by about that much, and those from the blank were mostly more negative than the measured ones.", "threshold_shift_of_all_cells_V": {"mean": -0.598, "standard_error": 0.068, "cells": 128, "mean_from_the_stack_with_no_layer": -0.333}, "r2SCAN": {"vacuum_step_hafnia_less_silica_eV": -0.944, "slab_gap_eV": 4.169, "highest_filled_state_shares": {"O": 0.94, "Si": 0.0, "Hf": 0.03, "La": 0.02, "Ac": 0.01}, "lowest_empty_state_shares": {"O": 0.4, "Si": 0.0, "Hf": 0.59, "La": 0.0, "Ac": 0.0}, "threshold_shift_V": -0.333, "largest_force_left_eV_per_angstrom": 0.606, "dopants": {"Ac": {"effective_coordination_number": 5.91, "oxygen_bond_angstrom": 2.524, "share_of_its_oxygens_on_Si": 0.69, "share_of_its_oxygens_on_Hf": 0.31}, "La": {"effective_coordination_number": 5.47, "oxygen_bond_angstrom": 2.427, "share_of_its_oxygens_on_Si": 0.61, "share_of_its_oxygens_on_Hf": 0.48}}, "Si_O_Si_bridges": 40, "oxygens_on_one_Si": 16, "O_O_bonds": 0}, "structure_from_the_learned_potentials": {"cell_angstrom": [10.5, 10.5, 29.0], "elements": "O O O O O O Si O Si Si Si O O O O O Si Si Si O O O O O O Si Si Si O O O Si O O O O Si O O O O Si O O O O Si Si O O Si Si O O Si O O O O O Si Si Si Si O O O Si O O O Si O O Hf O O Hf Hf Hf O O O Hf O O O O Hf O O O Hf O O Hf O O O O Hf O Hf O O Hf O O O O O O Hf Hf Hf O Hf Hf O O O Hf Hf O Hf O O O Hf O Hf O O O O O O O O Hf Hf O O Hf La La O O Ac O O La La O O La Ac O O O O La O O", "tags": "01000110010010111010110110011101111010000110111101110000110000011010101022221112112112212212212122211122122221112211111112221112121121212122221111111111111111111111", "positions_angstrom": [[2.609, 7.785, 8.072], [4.884, 5.211, 12.254], [5.663, 5.964, 8.289], [4.306, 8.141, 6.123], [8.296, 1.01, 5.96], [2.324, 6.933, 12.8], [2.474, 9.456, 15.941], [8.242, 5.737, 7.284], [5.286, 4.387, 8.222], [0.2, 3.046, 14.027], [10.488, 8.053, 6.237], [6.395, 3.799, 7.213], [3.554, 2.654, 11.584], [2.153, 3.563, 5.503], [5.285, 3.687, 9.691], [1.171, 9.812, 9.316], [9.22, 4.5, 11.455], [8.825, 5.439, 5.797], [1.283, 8.215, 8.903], [3.838, 4.085, 7.56], [4.61, 1.118, 9.811], [3.254, 8.914, 11.558], [0.274, 1.742, 5.793], [6.781, 5.116, 14.098], [8.563, 8.668, 11.446], [6.728, 1.001, 6.29], [0.624, 3.317, 6.038], [6.235, 0.958, 12.926], [7.768, 6.974, 9.549], [9.47, 0.391, 10.516], [6.477, 1.127, 7.918], [5.717, 0.249, 9.03], [10.218, 3.897, 12.632], [6.868, 10.17, 10.036], [6.082, 2.046, 11.694], [6.797, 8.0, 7.308], [0.642, 3.554, 9.249], [1.538, 8.068, 5.72], [9.853, 0.628, 7.988], [2.889, 5.972, 6.048], [6.051, 10.086, 5.866], [1.859, 8.097, 11.763], [9.686, 3.909, 10.006], [4.785, 4.361, 5.144], [5.97, 1.709, 14.302], [0.909, 1.942, 9.632], [4.887, 2.471, 10.699], [0.117, 0.555, 9.374], [9.567, 6.902, 5.499], [1.75, 4.426, 9.977], [8.119, 10.196, 11.054], [8.141, 7.136, 11.103], [9.976, 4.324, 5.468], [4.895, 9.647, 8.188], [7.15, 6.618, 8.101], [6.222, 2.207, 5.306], [0.836, 9.189, 12.381], [9.381, 6.15, 11.495], [7.487, 4.775, 5.034], [0.604, 3.731, 7.592], [3.409, 4.463, 6.026], [5.507, 8.925, 6.87], [6.265, 3.812, 5.592], [6.471, 5.248, 12.547], [1.309, 7.465, 10.342], [0.049, 7.833, 7.889], [0.509, 1.498, 13.648], [2.859, 7.511, 6.488], [6.859, 6.83, 12.067], [9.984, 9.557, 5.888], [7.773, 0.352, 12.517], [9.77, 0.587, 6.381], [8.988, 3.607, 21.952], [1.995, 8.858, 21.958], [7.238, 10.271, 22.437], [3.738, 1.212, 23.966], [0.285, 5.163, 20.345], [7.256, 8.952, 16.494], [4.691, 6.865, 17.049], [5.49, 2.358, 23.54], [6.922, 2.36, 19.928], [1.964, 3.32, 17.679], [3.743, 8.903, 23.917], [1.812, 4.01, 19.611], [5.793, 8.442, 18.034], [1.991, 6.136, 22.149], [7.241, 6.462, 23.961], [3.831, 7.45, 19.811], [7.24, 5.021, 22.436], [1.99, 3.608, 21.954], [3.662, 4.577, 20.325], [5.493, 3.605, 21.953], [3.739, 10.27, 22.44], [7.602, 7.493, 20.017], [8.99, 8.856, 21.955], [5.719, 8.128, 19.998], [0.241, 6.462, 23.963], [5.488, 0.884, 22.151], [7.24, 1.213, 23.962], [3.246, 8.052, 16.312], [10.299, 7.77, 17.137], [8.839, 7.929, 15.508], [8.989, 2.359, 23.537], [3.741, 3.653, 23.911], [4.115, 10.378, 20.109], [1.992, 7.607, 23.541], [1.99, 0.885, 22.15], [0.239, 1.213, 23.964], [3.742, 6.46, 23.962], [7.012, 9.974, 20.282], [6.31, 0.529, 17.408], [5.504, 5.513, 18.322], [0.24, 10.272, 22.44], [3.74, 5.021, 22.435], [8.858, 5.868, 19.514], [0.356, 6.088, 16.163], [5.539, 4.044, 19.684], [1.867, 4.824, 16.389], [7.254, 4.933, 20.391], [1.601, 3.832, 14.493], [8.818, 9.139, 17.771], [5.491, 7.608, 23.537], [1.99, 2.358, 23.539], [0.239, 8.904, 23.915], [5.756, 0.856, 19.29], [7.958, 10.411, 15.353], [8.969, 0.874, 18.991], [8.99, 0.882, 22.149], [1.852, 7.331, 19.731], [5.488, 8.856, 21.952], [8.983, 9.305, 19.784], [9.072, 3.884, 18.631], [5.491, 6.133, 22.147], [0.665, 2.369, 19.919], [7.238, 8.904, 23.912], [1.54, 8.653, 18.341], [7.24, 3.655, 23.913], [6.914, 3.361, 16.619], [0.237, 3.655, 23.91], [0.24, 5.023, 22.436], [8.991, 7.608, 23.54], [8.991, 6.135, 22.149], [0.232, 10.055, 20.396], [9.099, 2.542, 20.018], [9.709, 9.587, 14.042], [8.24, 5.193, 15.783], [5.234, 10.192, 12.795], [3.028, 9.74, 14.415], [4.831, 2.519, 16.183], [7.613, 4.339, 11.713], [5.955, 7.549, 15.623], [1.99, 0.446, 19.051], [2.567, 4.742, 12.051], [2.823, 0.256, 16.853], [4.615, 2.464, 18.706], [8.421, 1.724, 16.797], [2.599, 0.547, 12.473], [0.817, 9.166, 15.842], [3.769, 5.24, 16.078], [9.612, 3.234, 15.207], [1.95, 5.822, 18.419], [4.546, 8.044, 13.454], [8.654, 6.449, 17.662], [10.167, 7.526, 19.442]]}, "structure_after_r2SCAN": {"cell_angstrom": [10.5, 10.5, 29.0], "elements": "O O O O O O Si O Si Si Si O O O O O Si Si Si O O O O O O Si Si Si O O O Si O O O O Si O O O O Si O O O O Si Si O O Si Si O O Si O O O O O Si Si Si Si O O O Si O O O Si O O Hf O O Hf Hf Hf O O O Hf O O O O Hf O O O Hf O O Hf O O O O Hf O Hf O O Hf O O O O O O Hf Hf Hf O Hf Hf O O O Hf Hf O Hf O O O Hf O Hf O O O O O O O O Hf Hf O O Hf La La O O Ac O O La La O O La Ac O O O O La O O", "tags": "01000110010010111010110110011101111010000110111101110000110000011010101022221112112112212212212122211122122221112211111112221112121121212122221111111111111111111111", "positions_angstrom": [[2.609, 7.785, 8.072], [4.939, 5.338, 12.177], [5.663, 5.964, 8.289], [4.306, 8.141, 6.123], [8.296, 1.01, 5.96], [2.362, 6.92, 12.778], [2.599, 9.555, 15.427], [8.242, 5.737, 7.284], [5.286, 4.387, 8.222], [0.145, 2.86, 13.747], [10.488, 8.053, 6.237], [6.395, 3.799, 7.213], [3.745, 2.708, 11.659], [2.153, 3.563, 5.503], [5.332, 3.688, 9.672], [1.209, 9.787, 9.299], [9.184, 4.498, 11.283], [8.825, 5.439, 5.797], [1.284, 8.175, 8.901], [3.838, 4.085, 7.56], [4.698, 1.126, 9.882], [3.334, 8.743, 11.296], [0.274, 1.742, 5.793], [7.016, 4.764, 13.819], [8.646, 8.67, 11.355], [6.728, 1.001, 6.29], [0.624, 3.317, 6.038], [6.385, 0.994, 12.876], [7.767, 6.999, 9.533], [9.526, 0.392, 10.47], [6.477, 1.127, 7.918], [5.74, 0.233, 9.03], [10.03, 3.81, 12.503], [6.924, 10.122, 9.963], [6.278, 2.16, 11.695], [6.797, 8.0, 7.308], [0.691, 3.526, 9.231], [1.538, 8.068, 5.72], [9.853, 0.628, 7.988], [2.889, 5.972, 6.048], [6.051, 10.086, 5.866], [1.935, 7.992, 11.652], [9.712, 3.868, 9.877], [4.785, 4.361, 5.144], [6.327, 1.678, 14.317], [0.994, 1.9, 9.585], [5.043, 2.509, 10.738], [0.159, 0.537, 9.336], [9.567, 6.902, 5.499], [1.804, 4.357, 9.982], [8.172, 10.184, 10.968], [8.209, 7.128, 11.074], [9.976, 4.324, 5.468], [4.895, 9.647, 8.188], [7.15, 6.618, 8.101], [6.222, 2.207, 5.306], [0.911, 9.129, 12.146], [9.454, 6.129, 11.382], [7.487, 4.775, 5.034], [0.604, 3.731, 7.592], [3.409, 4.463, 6.026], [5.507, 8.925, 6.87], [6.265, 3.812, 5.592], [6.527, 5.255, 12.394], [1.303, 7.337, 10.276], [0.049, 7.833, 7.889], [0.561, 1.397, 13.201], [2.859, 7.511, 6.488], [6.973, 6.867, 12.098], [9.984, 9.557, 5.888], [7.883, 0.372, 12.41], [9.77, 0.587, 6.381], [9.24, 3.449, 21.337], [2.247, 8.7, 21.344], [7.49, 10.114, 21.822], [3.99, 1.054, 23.351], [0.522, 5.032, 19.748], [7.538, 8.246, 15.959], [4.66, 6.841, 16.723], [5.742, 2.201, 22.925], [7.153, 2.244, 19.364], [2.239, 3.179, 17.19], [3.995, 8.745, 23.302], [2.17, 3.925, 19.112], [6.08, 8.421, 17.47], [2.243, 5.978, 21.534], [7.493, 6.304, 23.346], [4.034, 7.473, 18.88], [7.491, 4.864, 21.82], [2.242, 3.45, 21.339], [3.99, 4.644, 19.738], [5.745, 3.447, 21.338], [3.991, 10.113, 21.825], [7.903, 7.392, 19.473], [9.241, 8.698, 21.34], [6.002, 7.896, 19.358], [0.493, 6.304, 23.348], [5.74, 0.726, 21.536], [7.492, 1.055, 23.346], [3.534, 8.22, 15.64], [10.551, 7.747, 16.557], [9.219, 7.742, 14.888], [9.241, 2.201, 22.922], [3.993, 3.496, 23.296], [4.163, 10.203, 19.693], [2.244, 7.449, 22.926], [2.242, 0.728, 21.536], [0.491, 1.056, 23.349], [3.994, 6.302, 23.347], [7.203, 9.85, 19.677], [5.93, 0.634, 17.134], [5.858, 5.828, 18.021], [0.492, 10.115, 21.824], [3.992, 4.864, 21.82], [9.113, 5.812, 18.923], [0.448, 5.927, 15.87], [5.877, 3.964, 18.894], [1.957, 4.724, 15.982], [7.56, 4.782, 19.787], [1.55, 3.694, 14.174], [9.044, 9.086, 17.166], [5.743, 7.45, 22.922], [2.242, 2.201, 22.924], [0.491, 8.746, 23.3], [5.754, 0.822, 19.069], [7.716, 9.916, 14.988], [9.193, 0.805, 18.396], [9.242, 0.725, 21.534], [2.066, 7.332, 19.148], [5.74, 8.698, 21.337], [9.172, 9.246, 19.155], [9.238, 3.901, 17.946], [5.743, 5.976, 21.532], [0.846, 2.34, 19.368], [7.489, 8.747, 23.296], [1.772, 8.572, 17.706], [7.492, 3.498, 23.298], [6.514, 3.338, 16.901], [0.489, 3.497, 23.295], [0.492, 4.865, 21.821], [9.242, 7.45, 22.925], [9.243, 5.977, 21.534], [0.458, 9.896, 19.79], [9.301, 2.521, 19.349], [9.803, 9.647, 13.676], [8.157, 4.71, 15.716], [5.299, 10.345, 12.568], [3.093, 10.024, 13.952], [4.53, 2.171, 15.964], [7.548, 4.469, 11.306], [6.019, 7.131, 15.208], [2.131, 0.468, 18.612], [2.642, 4.748, 12.053], [2.922, 0.303, 16.413], [4.445, 2.344, 18.632], [8.026, 1.274, 16.33], [2.608, 0.519, 11.852], [0.995, 9.172, 15.342], [3.808, 5.261, 15.694], [9.599, 2.822, 14.987], [2.216, 5.719, 17.925], [4.662, 8.16, 13.277], [8.646, 6.508, 17.088], [10.406, 7.429, 18.786]]}, "run_times": ["melt and quench of 2 cells with the learned potential PET-MAD, 64 runs (164 atoms): 1,995 to 6,386 s each on 4 vCPUs (AMD EPYC, Intel Xeon).", "r²SCAN relaxation, 128 runs (164 atoms): 280 to 3,078 s each on 16 vCPUs (AMD EPYC, Intel Xeon).", "HSE06 single point, 4 runs (164 atoms): 790 to 1,304 s each on 16 vCPUs (AMD EPYC, Intel Xeon)."]}